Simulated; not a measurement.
{"formula": "RbPtWO6", "space_group": "Imma", "property": "Bader charges", "method": {"name": "r²SCAN, with Bader's analysis of the density", "program": "our DFT code", "known_error": "In our tests on over 100 crystals, our DFT code's and VASP's mean charges of an element differed by 0.01 e in the median, and by about 0.3 e at most, in perchlorates, where our DFT code's match a calculation with all the electrons."}, "notes": ["Sites are numbered by element in the order of the structure's list, and are given only where an element's atoms differ by 0.05 e or more.", "A Bader charge is not an oxidation state: in a salt it's usually smaller, and in an alloy it also counts how the atoms share the space.", "Our own script averages the atoms' charges, and gives any maximum of the density on a bond between two like atoms of a non-metal or metalloid to those atoms.", "Electrons between the atoms, as in an electride, count as an atom's unless the density has a maximum there.", "The values leave out spin–orbit coupling.", "The remaining notes are on the crystal's structure and ground state.", "Without a U, r²SCAN can turn an insulating oxide or halide with moments into a metal.", "r²SCAN can give a metal moments that are too large, or that the real one lacks, and can choose the wrong order."], "caution": "The crystal's structure or ground state is in some doubt; see the notes after the results.", "structure": {"cell": {"a": 7.06, "b": 7.303, "c": 10.258}, "sites": [["Rb", "4e", 0, 0.25, 0.6226], ["Pt", "4c", 0.25, 0.25, 0.25], ["W", "4a", 0, 0, 0], ["O", "4e", 0, 0.25, 0.3262], ["O", "4e", 0, 0.25, 0.9395], ["O", "16j", 0.1918, 0.0578, 0.1219]], "relaxed_in": "r²SCAN", "starting_structure": "a calculated one from the Alexandria database"}, "values": {"mean_charges_e": {"Rb": 0.92, "Pt": 1.94, "W": 3.17, "O": -1.0}, "charges_of_unlike_sites_e": {"O1": -0.78, "O2": -1.15, "O3": -1.02}, "mean_basin_volumes_Å3": {"Rb": 28.6, "Pt": 11.6, "W": 8.6, "O": 13.9}}, "ground_state": {"method": "r²SCAN", "program": "our DFT code", "energy_above_hull_meV_per_atom": 82, "magnetic_order": "ferromagnetic"}, "notes_on_the_results": {"notes": ["The remaining notes are on the crystal's structure and ground state.", "In its magnetic order, a distortion shifts atoms by up to 0.05 Å, which is averaged out in the structure that is given.", "Spin–orbit coupling takes the ground state's largest spin moment from 0.30 to 0.11 μB."]}, "run_times": {"this_property": ["Our DFT code, r²SCAN single point with Bader charges (36 atoms, 192 k-points, spin-polarised): 6.2 min on 16 vCPUs (Intel Xeon)."]}}